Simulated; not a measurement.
{"formula": "KNiPO4", "space_group": "Pna2_1", "property": "altermagnetism and spin splitting", "method": {"name": "r²SCAN+U (U = 2.4 eV on Ni)", "program": "dft", "known_error": "Its classing of a given order agreed with a second analysis for all 137 antiferromagnets in our tests, and r²SCAN overstated the largest splitting by 40% in the one metal that we set against photoemission (Yang et al., arXiv:2405.12575)."}, "notes": ["In the calculated order, spins are opposed in all of the Ni–Ni pairs at 3.71 Å and in none at 4.91 Å. The real crystal's pattern can be another.", "A mean splitting is over a k-mesh with points where symmetry allows no splitting, which in our tests made it typically 5% too low, and can hide most of a small one.", "The remaining notes are on the crystal's structure and ground state.", "A real form can lie above another if it is made at high pressure or temperature. DFT can also misrank two forms, as r²SCAN puts rutile above anatase, and hcp Co above bcc.", "In our tests on oxides of divalent Mn or Ni, the gap in r²SCAN with a U was mostly too narrow, by up to 1.8 eV.", "r²SCAN+U can choose the wrong magnetic order, or give one to a crystal that really has none."], "structure": {"cell": {"a": 8.653, "b": 9.251, "c": 4.906}, "sites": [["K", "4a", -0.0006, 0.1849, 0], ["Ni", "4a", 0.154, 0.5427, 0.023], ["P", "4a", 0.2095, 0.374, 0.4569], ["O", "4a", 0.0478, 0.4161, 0.3342], ["O", "4a", 0.1827, 0.9826, 0.8121], ["O", "4a", 0.2121, 0.3858, 0.7679], ["O", "4a", 0.2459, 0.2181, 0.3731]], "relaxed_in": "r²SCAN+U (U = 2.4 eV on Ni)", "starting_structure": "a measured one from the Crystallography Open Database"}, "values": {"is_altermagnet": true, "largest_spin_moment_within_a_sphere_μB": 1.69, "wave_type": "d", "mean_splitting_in_the_top_1_eV_of_filled_states_eV": 0.014, "mean_splitting_in_the_bottom_1_eV_of_empty_states_eV": 0.007, "largest_splitting_in_those_filled_states_eV": 0.127, "is_clearly_below_other_sorts_of_order": true, "best_other_order_less_best_altermagnet_meV_per_magnetic_atom": 0.8}, "ground_state": {"method": "r²SCAN+U", "program": "dft", "energy_above_hull_meV_per_atom": 28, "magnetic_order": "antiferromagnetic"}, "notes_on_the_results": {"notes": ["It is an altermagnet, of d-wave type. No translation or inversion takes one spin's atoms to the other's, but a twofold screw rotation does. So the two spins' bands are split, with a sign that changes across two surfaces through Γ. Of the orders that were searched, the best that isn't an altermagnet lies 0.8 meV per Ni higher. That compares the best order of each sort on the structure and k-points of the search's rougher runs, and so leaves out what each gains by relaxing. An order that alternates from cell to cell is no altermagnet. For each of the 7 distinct ways to double the cell, the one that is most like this order was also run, with no atom moved from this order's own relaxed structure. The lowest of those, which alternates across the (100) planes, lies 0.8 meV per Ni higher. The energy that is given for the best other order counts the lowest of the doubled cells too.", "The splittings leave out spin–orbit coupling, and are between each band and the same band of the other spin at its k-point. The largest splitting found in the top 1 eV of the filled states is 0.13 eV, between −0.85 and −0.72 eV from the valence top, at a point near k = (0.38, 0.17, 0.25). Bands are paired in order of energy, which understates a splitting where they cross. Here k is in the reciprocal axes of the conventional cell.", "The remaining notes are on the crystal's structure and ground state.", "The crystal lies 28 meV per atom above another structure of this formula, one from OQMD in space group R-3."]}, "run_times": {"this_property": ["r²SCAN+U single point, 8 runs (spin-polarised): from 37 s (28 atoms, 64 k-points) to 80 s (56 atoms, 32 k-points) on 16 vCPUs (AMD EPYC), summing to 8.2 min."]}}